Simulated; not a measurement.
{"formula": "Y6Ru5Au", "space_group": "Immm", "property": "Mössbauer parameters", "of": {"nucleus": "99Ru"}, "method": {"name": "r²SCAN", "program": "dft", "known_error": "In our tests its isomer shifts missed 11 measured ones by 0.06 mm/s on average, of a range of 1.9."}, "notes": ["The parameters are for atoms at rest. Velocities are for the γ ray of 89.4 keV. The coupling is eQVzz, for the excited level's tabulated quadrupole moment Q of +231 mb (Stone, IAEA, INDC(NDS)-0833, 2021). A site's number counts its element's sites in the structure's order.", "The isomer shift is against Ru metal, from the density at the nucleus by a straight line that is fitted to the measured shifts of 11 sites. Four of those are complex ions, which we calculated in salts of our own choice. We haven't compared this nucleus's calculated couplings with measured ones.", "Spin–orbit coupling is left out, which can move the gradients at and beside Au. In our tests it moved some heavy elements' by next to nothing, and Bi's in Bi₂Se₃ by over half."], "caution": "Some of these results are doubtful; see the notes after them.", "structure": {"cell": {"a": 4.839, "b": 6.879, "c": 14.454}, "sites": [["Y", "4g", 0, 0.2401, 0], ["Y", "8l", 0, 0.2552, 0.3298], ["Ru", "2b", 0, 0.5, 0.5], ["Ru", "4i", 0, 0, 0.1662], ["Ru", "4j", 0.5, 0, 0.3339], ["Au", "2c", 0.5, 0.5, 0]], "relaxed_in": "r²SCAN", "starting_structure": "a guess, made by putting other elements into another crystal's structure, and relaxing or resizing it with learned potentials"}, "values": {"sites": {"Ru1": {"isomer_shift_mm_per_s": -0.17, "quadrupole_coupling_mm_per_s": 0.47, "Vzz_1e21_V_per_m2": 6.08, "asymmetry": 0.21, "Vzz_axis": "along b"}, "Ru2": {"isomer_shift_mm_per_s": -0.2, "quadrupole_coupling_mm_per_s": 0.03}, "Ru3": {"isomer_shift_mm_per_s": -0.19, "quadrupole_coupling_mm_per_s": -0.2, "Vzz_1e21_V_per_m2": -2.55, "asymmetry": 0.58, "Vzz_axis": "along b"}}, "mean_isomer_shift_mm_per_s": -0.19}, "ground_state": {"method": "r²SCAN", "program": "dft", "energy_above_hull_meV_per_atom": 17, "magnetic_order": "none"}, "notes_on_the_results": {"notes": ["At Ru2, a coarser mesh of k-points changes the quadrupole coupling by 0.02 mm/s.", "So its gradient, in 10²¹ V/m², isn't given as a value: Vzz = +0.38 along c and η = 0.73.", "At Ru3, a coarser mesh of k-points changes the quadrupole coupling by 0.03 mm/s.", "By Löwdin's projections, Ru1's d orbitals hold 7.59 electrons, and dxy + dx²−y² − (dxz + dyz)/2 − dz² is −0.07, with z along the axis of Vzz; Ru2's d orbitals hold 7.55 electrons, and dxy + dx²−y² − (dxz + dyz)/2 − dz² is +0.01, with z along the axis of Vzz; Ru3's d orbitals hold 7.60 electrons, and dxy + dx²−y² − (dxz + dyz)/2 − dz² is 0.00, with z along the axis of Vzz. These counts move charge from anions to cations, so they compare only between sites with like neighbours, and to about 0.03 electron. A positive imbalance makes Vzz more positive, but uneven p orbitals, which aren't counted, often outweigh it."]}, "run_times": {"this_property": ["r²SCAN single point with electric field gradients, 2 runs (12 atoms): 12 s (432 k-points) and 23 s (960 k-points) on 16 vCPUs (AMD EPYC).", "r²SCAN single point (12 atoms, 432 k-points): 15 s on 16 vCPUs (AMD EPYC).", "Together these used 13 vCPU-minutes."]}}